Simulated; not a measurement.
{"formula": "ZnBe3Se4", "space_group": "P-43m", "property": "Seebeck coefficient against doping and temperature", "of": {"carriers": "electrons"}, "method": {"name": "Boltzmann equation at a constant relaxation time, on r²SCAN's bands with spin–orbit coupling", "program": "The DFT code and BoltzTraP2 26.3.1"}, "notes": ["BoltzTraP2 interpolated the bands from 88 k-points that symmetry leaves distinct, and misses further points near the edges by about 1 meV.", "Each mass is that of one parabolic band with as many electrons and the same conductivity or Seebeck coefficient.", "While one sign of carrier conducts, the coefficient depends on how the relaxation time changes with energy, and not on its length. The second set of values has scattering in proportion to the density of states, which in doped crystals missed measurements by more, nearly always falling short, and sometimes had the wrong sign.", "The highest power factor is sought among the dopings of 10¹⁷ to 10²¹ per cm³ that give the coefficient the carriers' own sign, and leave the Fermi level within 0.5 eV of the gap.", "Doping only moves the Fermi level in the static crystal's bands, which is crude at 10²¹ per cm³. Phonon drag and polarons are left out, and whether the crystal can be so doped or so heated isn't calculated.", "The remaining notes are on the crystal's structure and ground state.", "The gap in r²SCAN is typically 20 to 30% too narrow, by our tests."], "caution": "Some of these results are doubtful; see the notes after them.", "structure": {"cell": {"a": 5.293}, "sites": [["Zn", "1a", 0, 0, 0], ["Be", "3c", 0, 0.5, 0.5], ["Se", "4e", 0.2618, 0.2618, 0.2618]], "relaxed_in": "r²SCAN", "starting_structure": "a calculated one, made by putting other elements into a structure from the Materials Project or the Crystallography Open Database and relaxing it with the learned potential PET-OMat"}, "values": {"net_doping_per_cm3": [1e+18, 1e+19, 1e+20, 1e+21], "seebeck_coefficient_microvolt_per_K": {"300 K": [-494, -298, -122, -31], "600 K": [-582, -384, -195, -62], "900 K": [-635, -438, -244, -92]}, "seebeck_coefficient_with_scattering_by_density_of_states_microvolt_per_K": {"300 K": [-441, -250, -89, -14], "600 K": [-533, -336, -152, -30], "900 K": [-584, -386, -195, -48]}, "conductivity_over_relaxation_time_1e18_per_ohm_m_s": {"300 K": [0.065, 0.65, 6.5, 57], "600 K": [0.064, 0.64, 6.3, 56], "900 K": [0.062, 0.62, 6.1, 55]}, "fermi_level_above_the_conduction_band_bottom_eV": {"300 K": [-0.08, -0.02, 0.08, 0.35], "600 K": [-0.22, -0.1, 0.05, 0.34], "900 K": [-0.38, -0.19, 0.0, 0.33]}, "conductivity_mass_in_electron_masses": {"300 K": [0.43, 0.43, 0.43, 0.5], "600 K": [0.44, 0.44, 0.44, 0.5], "900 K": [0.45, 0.45, 0.46, 0.51]}, "seebeck_mass_in_electron_masses": {"300 K": [1.0, 1.0, 0.99, 1.0], "600 K": [0.99, 0.99, 0.99, 1.1], "900 K": [1.0, 1.0, 1.0, 1.1]}, "highest_power_factor_over_relaxation_time_1e10_W_per_m_K2_s": {"300 K": 9.7, "600 K": 26, "900 K": 48}, "doping_at_that_power_factor_per_cm3": {"300 K": 8e+19, "600 K": 2e+20, "900 K": 5e+20}, "seebeck_coefficient_at_that_power_factor_microvolt_per_K": {"300 K": -134, "600 K": -137, "900 K": -128}, "gap_of_these_bands_eV": 3.03}, "ground_state": {"method": "r²SCAN", "program": "dft", "energy_above_hull_meV_per_atom": 25, "magnetic_order": "none"}, "notes_on_the_results": {"notes": ["The bands have a gap of 3.03 eV, against a gap of 3.17 eV without spin–orbit coupling.", "Within 0.3 eV of their bottom, the conduction bands have minima at Γ (one valley, shared by 3 bands)."], "on_the_method": {"known_error": "In our only tests with gaps over 1 eV in r²SCAN, on three oxides and TiCoSb, whose gaps reach 2.2 eV, it fell short of all 14 measured coefficients, typically by a third."}}, "run_times": {"this_property": ["r²SCAN+SOC single point with band energies (8 atoms, 54 k-points, bands at 19 k-points): 10 s on 4 vCPUs (AMD EPYC).", "r²SCAN+SOC single point with band energies, 2 runs (8 atoms, 54 k-points): 14 s (bands at 54 k-points) and 14 s (bands at 39 k-points) on 16 vCPUs (AMD EPYC).", "BoltzTraP2, band interpolation and Boltzmann transport (8 atoms, 16 bands, 88 irreducible k-points): 8 s on 4 vCPUs (AMD EPYC).", "BoltzTraP2, band interpolation and search for valleys (8 atoms, 16 bands, 88 irreducible k-points): 4 s on 4 vCPUs (AMD EPYC).", "Together these used 8.9 vCPU-minutes."]}}